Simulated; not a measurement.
{"formula": "SrVO3", "space_group": "P2_1/m", "property": "effective masses", "method": {"name": "r²SCAN+U without spin–orbit coupling or phonons, as the bare bands' conductivity masses, averaged over each edge's carriers at 300 K", "program": "The DFT code and BoltzTraP2 26.3.1", "known_error": "We have no test on magnets, whose masses depend strongly on the functional and the U."}, "notes": ["A carrier's mass is the harmonic mean over directions.", "The distance to the next band is the least at one k-point, among the states within 0.1 eV of the edge.", "A density-of-states mass is that of one band with both spins which would hold as many carriers.", "The moments are held in their order, which a real crystal may have lost at 300 K. Another order, even of nearly the same energy, can halve or double a heavy mass.", "These masses can depend strongly on the U, and with the same U two codes differed by a quarter in one of our tests. Real carriers in such a crystal may hop as small polarons, which are left out.", "Coordinates of k are in the reciprocal axes of the conventional cell.", "The remaining notes are on the crystal's structure and ground state.", "r²SCAN+U can choose the wrong magnetic order, or give one to a crystal that really has none.", "A U can give moments to a compound with one d electron that really has none, as it does the metal SrVO₃, and VO₂, whose ions really pair."], "caution": "Some of these results are doubtful; see the notes after them.", "values": {"electron_mass_mₑ": 2.7, "electron_masses_by_direction_mₑ": {"along b": 1.7, "at 4° from the normal to the bc plane": 3.2, "at 4° from c": 5.2}, "electron_density_of_states_mass_mₑ": 1.8, "effective_density_of_conduction_states_at_300_K_per_cm3": 5.9e+19, "conduction_bottom_at": "zone-boundary point k = (0, 0, 0.5)", "distance_to_the_next_conduction_band_of_its_spin_eV": 0.19, "distance_to_the_conduction_bottom_of_the_other_spin_eV": 0.66, "hole_mass_mₑ": 1.5, "hole_masses_by_direction_mₑ": {"along b": 0.56, "at 8° from the normal to the bc plane": 6.4, "at 8° from c": 30}, "hole_density_of_states_mass_mₑ": 2.5, "effective_density_of_valence_states_at_300_K_per_cm3": 1e+20, "valence_top_at": "zone-boundary point k = (0, 0, 0.5)", "distance_to_the_next_valence_band_of_its_spin_eV": 0.39, "distance_to_the_valence_top_of_the_other_spin_eV": 2.31}, "structure": {"cell": {"a": 5.842, "b": 4.006, "c": 6.905, "beta": 110.38}, "sites": [["Sr", "2e", 0.0146, 0.25, 0.2623], ["V", "2e", 0.4977, 0.25, 0.8392], ["O", "2e", 0.2083, 0.25, 0.6437], ["O", "2e", 0.5169, 0.25, 0.1179], ["O", "2e", 0.7944, 0.25, 0.8356]], "relaxed_in": "r²SCAN+U (U = 1 eV on V)", "starting_structure": "a calculated one from the Open Quantum Materials Database"}, "ground_state": {"method": "r²SCAN+U", "program": "dft", "energy_above_hull_meV_per_atom": 24, "magnetic_order": "ferromagnetic", "kind_of_order_is_decided_in_this_method": false}, "notes_on_the_results": {"notes": ["The gap of these bands, 1.13 eV, is well under HSE06's, 2.56, but HSE06 can overstate the gaps of such compounds, so either may be the nearer.", "The remaining notes are on the crystal's structure and ground state.", "The crystal lies 24 meV per atom above another structure of this formula, one built by analogy with a form of CaVO₃, in space group Cmmm.", "Another structure of this formula, a measured one (COD 1512117) in space group Pm-3m, lies 12 meV per atom below the crystal.", "The magnetic order is undecided, since the lowest states are too close to rank with confidence.", "The gap depends on the order: in r²SCAN+U and on the same k-points, another state, with opposed spins and no net moment, has a gap that is 0.08 eV wider."]}, "run_times": {"this_property": ["r²SCAN+U single point with band energies, 5 runs (10 atoms, 280 k-points, spin-polarised): from 18 s (bands at 104 k-points) to 28 s (bands at 256 k-points) on 16 vCPUs (AMD EPYC), summing to 2.1 min.", "BoltzTraP2, band interpolation and Boltzmann transport (10 atoms, 4 bands, 610 irreducible k-points): 7 s on 4 vCPUs (Intel Xeon).", "Together these used 34 vCPU-minutes."]}}